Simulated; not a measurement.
{"formula": "CrRh5Pt2", "space_group": "I4/mmm", "property": "optical response and colour of a metal", "method": {"name": "r²SCAN", "program": "dft", "known_error": "In our tests on 21 metals, its reflectance near 633 nm missed the measured one by 4 percentage points in the median, but by 19 to 28 in copper, TiN and AuAl₂, and in an earlier test by 38 in VN."}, "notes": ["The spectrum is that of independent particles, without local fields or spin–orbit coupling. The free electrons' damping isn't calculated, but taken as 0.1 eV. The transitions between bands are smeared by 0.1 eV, and their lifetimes, which would smooth peaks and dips, are left out.", "A reflectance is a flat surface's at normal incidence, and the colour is that of its mirror reflection in daylight. They and ε are means over polarisations. The film is free-standing and has that mean ε, and the sunlight is AM1.5G. The sphere is far smaller than the wavelength, and a value for a range is a mean over photon energy. The dip is the lowest clear local minimum from 390 to 750 nm, and its place is only rough.", "These are the figures of the magnetic order that is given, and can change much with that order. The plasma energy and colour can be far off if the moments are false.", "The lowest plasmon is taken as the first energy at which ε₁ rises through zero with an ε₂ under 2, or under 5 if that zero is sharp.", "The remaining notes are on the crystal's structure and ground state.", "r²SCAN puts the magnetic metals Cr, Fe and Co too low in energy beside many of their compounds, so one that has been made can seem unstable, most of all where that element is among its competing phases.", "r²SCAN can give a metal moments that are too large, or that the real one lacks, and can choose the wrong order."], "values": {"unscreened_plasma_energy_of_free_electrons_eV": 6.74, "least_unscreened_plasma_energy_over_polarisations_eV": 6.09, "polarisation_of_plasmon_and_onset": "across c", "lowest_plasmon_eV": null, "interband_onset_eV": null, "reflectance_percent": {"450 nm": 73, "550 nm": 75, "633 nm": 77, "650 nm": 77}, "permittivity_at_633_nm": {"ε1": -27, "ε2": 36}, "dip_in_reflectance": {"wavelength_nm": 410, "reflectance_percent": 71}, "interband_ε2": {"0.5 eV": 165, "0.75 eV": 87, "1 eV": 64, "1.25 eV": 59, "1.5 eV": 45, "2 eV": 34, "3 eV": 18, "5 eV": 4.6}, "plasmonic_quality_−ε1/ε2_at_633_nm": 0.76, "colour_CIELAB": {"L*": 90, "a*": 1, "b*": 2, "C*": 2}, "sunlight_absorbed_by_an_opaque_piece_percent": 22, "daylight_through_a_10_nm_film_percent": 11, "width_of_hyperbolic_range_eV": 0.0, "absorption_of_a_small_sphere_in_water_um2_per_um3": {"400 to 700 nm": 7.8, "700 to 1350 nm": 2.0}, "mean_interband_ε2_from_800_to_2500_nm": 76}, "structure": {"cell": {"a": 3.812, "c": 15.423}, "sites": [["Cr", "2a", 0, 0, 0], ["Rh", "2b", 0, 0, 0.5], ["Rh", "8g", 0, 0.5, 0.1196], ["Pt", "4e", 0, 0, 0.2516]], "relaxed_in": "r²SCAN", "starting_structure": "a calculated one from the Alexandria database"}, "ground_state": {"method": "r²SCAN", "program": "dft", "energy_above_hull_meV_per_atom": 35, "magnetic_order": "ferrimagnetic"}, "notes_on_the_results": {"notes": ["The free electrons' plasma energy is 6.74 eV (7.0 across c and 6.1 along c). The plasmon is given for light polarised across c, where the crystal conducts best. That polarisation's ε₁ first rises through zero at 8.85 eV, but with an ε₂ of 2.0 that is too damped to count as a plasmon. With such a loss a zero counts only if its width is under a fifth of its energy, and this one's width is 2.49 eV. That polarisation has no plasmon up to 24 eV.", "For light polarised across c, the ε₂ of the transitions between bands is already over 1 at 0.3 eV, the lowest energy that is looked at, so no onset is given.", "At 633 nm, depending on the polarisation, it reflects 78% across c and 76% along c, a contrast of 2 points.", "The absorption of a small sphere of it in water has no strong, clear peak between 0.5 and 5 eV, but rises to 91 μm² per μm³ by 5 eV. The sphere's plasmon needs ε₁ near −3.5 and a small ε₂."]}, "run_times": {"this_property": ["r²SCAN single point with independent-particle optics (8 atoms, 800 k-points, 400-point k-mesh for the optics, 147 bands, k·p interpolation between the k-points, spin-polarised): 3.7 min on 4 vCPUs (AMD EPYC)."]}}